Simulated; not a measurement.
{"material": "amorphous Al₆₁Sr₃₉ oxide", "family": "silicate glasses and oxynitrides", "design": {"base": "Al", "second": "Sr", "second_percent": 39, "third": null, "third_percent": 0, "fourth": null, "fourth_percent": 0, "nitrogen": 0}, "nominal_atomic_percent": {"Al": 26.46, "O": 56.62, "Sr": 16.92}, "method": "One cell of this glass, which learned potentials quenched from the melt and DFT then relaxed. One cell's values scatter about the glass's. Springs kept the hot anions from pairing. So fast a quench leaves more disorder than a real glass has, and the composition may really crystallise or unmix. VASP then calculated the cells in r²SCAN+rVV10 at one k-point, without spin. A cell counts as relaxed if no force is over 0.15 eV/Å. A learned potential proposes how the ions follow a strain or a field, and directions in which it slides are pinned. That can leave one cell's modulus a fifth too high. The moduli are Voigt's averages, an upper bound. Neighbours are counted within 1.32 times the cation's usual distance to its three nearest anions, and their means are over the cations. The mean bond length averages each kind of bond's median. The formation energy is from the elements' crystals and molecules, whose runs had their own cutoff and k-meshes, with no correction. The electrons' responses are plain r²SCAN's. The spectrum is of independent electrons on a finer mesh, with the empty bands raised by HSE06's shift. Tauc's line is fitted where α is 30,000 to 200,000 per cm, and no gap is given where it ends well below the cells' lowest transitions. The index is at 633 nm, from ε∞ in a finite field, with that spectrum's dispersion.", "check_against_measurements": {"summary": "Against measurements on dense films and bulk glasses of oxides and oxynitrides, this method's mean error, and its root-mean-square error in a change, were: density 1% low and 5% (45 cases); Young's modulus 18% low and 21% (29 cases); index 1% high and 3% (34 cases); dielectric constant κ 3% low and 37% (76 cases); Tauc gap 13% low and 23% (31 cases, and 1 with no value). Over amorphous materials of all sorts, they were 1% high and 2% for 50 bond lengths, and 1% high and 13% for 53 coordination numbers. No formation energy or thermal conductivity was compared.", "properties": {"density": {"bar": "met", "least_change_taken_as_resolved": "12%"}, "Young's modulus": {"bar": "missed, with an error in a change of 21% (23% among films), against a bar of 11% and 64% for predicting no change", "least_change_taken_as_resolved": "26%"}, "refractive index": {"bar": "missed, with an error in a change of 4.1% among films, against a bar of 3.5% and 19% for predicting no change", "least_change_taken_as_resolved": "7%"}, "dielectric constant κ": {"bar": "missed, with an error in a change of 37% (45% among films), against a bar of 15% and 90% for predicting no change", "least_change_taken_as_resolved": "45%"}, "Tauc gap": {"bar": "missed, with an error in a change of 23%, against a bar of 9% and 39% for predicting no change", "least_change_taken_as_resolved": "26%"}, "mean bond length": {"bar": "missed, with an error in a change of 2.7% among films, against a bar of 2% and 22% for predicting no change", "least_change_taken_as_resolved": "4%"}, "mean coordination number": {"bar": "missed, with an error in a change of 13% (15% among films), against a bar of 10% and 69% for predicting no change", "least_change_taken_as_resolved": "17%"}}}, "atoms_in_the_cell": {"Al": 26, "O": 55, "Sr": 16}, "density_g_per_cm3": 3.509, "youngs_modulus_gpa": 75.192, "mean_coordination": 5.0, "mean_bond_length_angstrom": 2.165, "formation_energy_ev_per_atom": -3.247, "bulk_modulus_gpa": 64.262, "shear_modulus_gpa": 28.809, "failures": [], "structure_from_the_learned_potential": {"cubic_cell_side_angstrom": 11.213, "positions_angstrom": {"Al": [[6.708, 4.261, 5.843], [1.824, 2.755, 8.952], [10.672, 8.858, 0.396], [3.974, 6.088, 5.36], [3.568, 0.939, 10.97], [5.348, 7.016, 2.811], [6.401, 1.939, 1.04], [8.464, 4.052, 0.353], [0.28, 5.776, 0.3], [4.38, 3.686, 9.557], [10.552, 3.336, 9.568], [1.497, 9.451, 6.749], [10.519, 8.37, 5.018], [2.333, 1.012, 6.324], [5.954, 6.228, 11.098], [6.09, 8.003, 8.837], [8.614, 6.877, 6.771], [2.162, 10.229, 1.403], [7.397, 2.397, 9.175], [10.67, 0.113, 5.839], [7.545, 1.257, 6.667], [6.878, 4.238, 2.788], [0.656, 2.224, 4.026], [3.509, 3.839, 6.514], [3.971, 8.336, 7.592], [10.899, 10.563, 2.899]], "O": [[3.654, 9.398, 1.622], [10.378, 7.103, 0.68], [10.008, 6.224, 7.581], [6.9, 0.863, 2.334], [10.209, 4.405, 11.0], [8.985, 8.398, 5.943], [4.189, 7.711, 5.969], [1.151, 9.324, 0.265], [5.948, 8.578, 3.298], [10.41, 7.064, 3.919], [1.344, 10.095, 2.928], [7.566, 5.515, 0.037], [5.643, 3.327, 1.893], [3.187, 3.899, 8.234], [7.577, 7.654, 8.003], [4.87, 6.788, 1.153], [0.817, 1.175, 5.447], [10.38, 10.143, 4.547], [4.54, 7.169, 8.765], [0.048, 10.388, 7.212], [6.673, 5.917, 3.038], [6.501, 7.889, 10.526], [7.804, 5.586, 5.965], [3.57, 2.196, 5.909], [9.195, 0.96, 6.116], [7.487, 0.767, 8.392], [7.59, 2.561, 11.033], [3.888, 6.378, 3.64], [8.453, 3.86, 2.087], [0.418, 2.043, 10.051], [2.065, 2.899, 3.279], [10.697, 3.428, 4.485], [5.0, 4.745, 6.007], [9.906, 9.652, 1.78], [6.373, 0.396, 5.721], [5.673, 2.704, 9.004], [4.824, 4.997, 10.551], [8.964, 3.192, 8.943], [9.978, 9.193, 10.037], [3.109, 2.647, 10.395], [2.525, 5.18, 5.854], [0.482, 3.845, 8.325], [2.281, 0.676, 0.902], [5.441, 9.359, 7.84], [0.961, 8.221, 5.652], [1.261, 6.31, 10.212], [5.211, 0.96, 0.267], [2.306, 8.655, 8.078], [2.771, 10.525, 6.08], [10.913, 1.134, 2.89], [6.809, 3.395, 4.318], [7.328, 2.979, 6.858], [3.46, 10.814, 9.871], [1.182, 5.012, 1.538], [2.128, 1.311, 8.009]], "Sr": [[3.576, 4.603, 1.533], [8.689, 7.203, 2.45], [3.032, 8.878, 3.999], [9.09, 6.813, 9.801], [1.044, 10.847, 9.545], [5.914, 9.932, 1.193], [0.868, 5.341, 3.894], [1.227, 6.179, 7.87], [6.552, 9.179, 5.525], [4.836, 0.481, 8.1], [5.056, 1.694, 3.954], [0.82, 2.542, 1.149], [8.914, 9.965, 8.174], [8.707, 1.875, 3.594], [9.731, 3.887, 6.644], [3.077, 7.903, 10.719]]}}, "structure_relaxed_by_dft": {"cubic_cell_side_angstrom": 11.218, "positions_angstrom": {"Al": [[6.714, 4.269, 5.852], [1.801, 2.751, 8.948], [10.684, 8.836, 0.4], [3.972, 6.089, 5.368], [3.547, 0.934, 10.963], [5.352, 7.022, 2.815], [6.389, 1.95, 1.051], [8.465, 4.035, 0.336], [0.261, 5.771, 0.312], [4.355, 3.682, 9.57], [10.542, 3.356, 9.566], [1.508, 9.448, 6.748], [10.53, 8.388, 5.018], [2.333, 1.015, 6.322], [5.944, 6.208, 11.1], [6.101, 7.991, 8.833], [8.627, 6.894, 6.767], [2.158, 10.209, 1.392], [7.388, 2.42, 9.181], [10.683, 0.12, 5.848], [7.561, 1.266, 6.681], [6.901, 4.253, 2.795], [0.676, 2.23, 4.021], [3.515, 3.838, 6.522], [3.976, 8.336, 7.599], [10.923, 10.57, 2.907]], "O": [[3.666, 9.41, 1.619], [10.362, 7.094, 0.695], [10.027, 6.246, 7.568], [6.902, 0.876, 2.343], [10.216, 4.405, 11.018], [8.997, 8.416, 5.942], [4.189, 7.716, 5.972], [1.163, 9.28, 0.262], [5.927, 8.595, 3.31], [10.404, 7.083, 3.918], [1.362, 10.092, 2.931], [7.55, 5.484, 0.006], [5.658, 3.347, 1.908], [3.17, 3.895, 8.239], [7.598, 7.668, 8.003], [4.881, 6.79, 1.159], [0.82, 1.184, 5.446], [10.397, 10.158, 4.555], [4.551, 7.151, 8.751], [0.058, 10.385, 7.213], [6.69, 5.936, 3.037], [6.503, 7.861, 10.524], [7.805, 5.599, 5.98], [3.581, 2.192, 5.92], [9.214, 0.983, 6.124], [7.503, 0.783, 8.408], [7.582, 2.538, 11.041], [3.895, 6.382, 3.644], [8.458, 3.849, 2.073], [0.391, 2.045, 10.036], [2.097, 2.875, 3.261], [10.725, 3.442, 4.473], [5.004, 4.745, 6.011], [9.944, 9.653, 1.783], [6.382, 0.397, 5.738], [5.661, 2.713, 9.018], [4.777, 5.0, 10.571], [8.933, 3.272, 8.974], [9.981, 9.17, 10.049], [3.083, 2.632, 10.388], [2.528, 5.174, 5.855], [0.468, 3.849, 8.316], [2.215, 0.638, 0.836], [5.449, 9.353, 7.84], [0.97, 8.228, 5.643], [1.226, 6.305, 10.214], [5.166, 0.983, 0.316], [2.311, 8.651, 8.081], [2.779, 10.531, 6.082], [10.931, 1.136, 2.895], [6.829, 3.406, 4.326], [7.338, 2.986, 6.866], [3.483, 10.813, 9.856], [1.185, 5.018, 1.545], [2.11, 1.307, 8.004]], "Sr": [[3.572, 4.599, 1.58], [8.686, 7.263, 2.461], [3.082, 8.908, 4.005], [9.095, 6.793, 9.801], [1.046, 10.84, 9.559], [5.918, 9.943, 1.18], [0.857, 5.37, 3.898], [1.235, 6.179, 7.872], [6.563, 9.181, 5.532], [4.841, 0.485, 8.078], [5.084, 1.681, 3.969], [0.812, 2.549, 1.141], [8.926, 9.955, 8.184], [8.723, 1.885, 3.595], [9.741, 3.905, 6.637], [3.08, 7.858, 10.717]]}}, "run_times": ["melt and quench on the learned potential PET-MAD-S 1.6 (with VASP's single points, to correct its pressure), 6 runs (97 to 99 atoms): 4,377 to 9,338 s each on 4 vCPUs (AMD EPYC, Intel Xeon).", "r²SCAN+rVV10 relaxation in VASP, 6 runs (97 to 99 atoms): 189 to 1,262 s each on 16 vCPUs (AMD EPYC, Intel Xeon).", "r²SCAN response to a field in VASP, 4 runs (97 to 99 atoms): 891 to 1,604 s each on 16 vCPUs (AMD EPYC, Intel Xeon).", "r²SCAN+rVV10 force constants in VASP, 4 runs (97 to 99 atoms): 575 to 1,040 s each on 16 vCPUs (AMD EPYC, Intel Xeon).", "r²SCAN+rVV10 elastic constants in VASP, 6 runs (97 to 99 atoms): 703 to 1,430 s each on 16 vCPUs (AMD EPYC).", "HSE06 levels in VASP, 4 runs (97 to 99 atoms): 146 to 243 s each on 16 vCPUs (AMD EPYC, Intel Xeon).", "r²SCAN optical spectrum in VASP, 4 runs (97 to 99 atoms): 441 to 863 s each on 16 vCPUs (AMD EPYC, Intel Xeon)."]}